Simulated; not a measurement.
{"formula": "BaZrGe3O9", "space_group": "P-6c2", "property": "piezoelectric response", "method": {"name": "r²SCAN, from the Berry phases and stresses of strained cells, the Born charges and the vibrations at Γ, at 0 K", "program": "dft", "known_error": "In our tests of r²SCAN on three crystals like wurtzite, d₃₃ was 2 to 20% from the measured one, and a soft crystal's coefficients, or those whose electrons' and atoms' parts largely cancel, can be much further off."}, "notes": ["The coefficients are the independent ones of one domain, in Voigt's notation, with x along a and y in the plane of a and b. e is for a held strain, and d for a free crystal. Both change sign in the inverted crystal.", "The remaining notes are on the crystal's structure and ground state.", "The gap in r²SCAN is typically 20 to 30% too narrow, by our tests."], "caution": "Some of these results are doubtful; see the notes after them.", "values": {"largest_longitudinal_e_C_per_m2": 0.05, "largest_longitudinal_d_pC_per_N": 0.6, "largest_shear_d_pC_per_N": 1.3, "size_of_hydrostatic_d_pC_per_N": 0.0, "largest_longitudinal_g_mV_m_per_N": 7.4, "largest_thickness_coupling_k2_percent": 0.0, "largest_shear_thickness_coupling_k2_percent": 0.1, "largest_clamped_film_e31f_C_per_m2": 0.07, "largest_harvesting_figure_GPa": 0.06, "e_C_per_m2": {"e22": 0.05}, "d_pC_per_N": {"d22": 0.6}, "elastic_constants_GPa": {"C11": 141, "C12": 60.2, "C13": 75.2, "C33": 175, "C44": 38.7}}, "structure": {"cell": {"a": 6.947, "c": 10.492}, "sites": [["Ba", "2a", 0, 0, 0], ["Zr", "2c", "1/3", "2/3", 0], ["Ge", "6k", 0.4386, 0.0428, 0.25], ["O", "6k", 0.4021, 0.2772, 0.25], ["O", "12l", 0.0979, 0.4059, 0.1118]], "relaxed_in": "r²SCAN", "starting_structure": "a calculated one from the Open Quantum Materials Database"}, "ground_state": {"method": "r²SCAN", "program": "dft", "energy_above_hull_meV_per_atom": 12, "magnetic_order": "none"}, "notes_on_the_results": {"notes": ["The longitudinal e is largest in size along the lattice's [1 −1 0], at +0.05 C/m². Of that, +0.07 comes from the electrons with the atoms held, and −0.02 from the atoms' shifts.", "A plate's most nearly longitudinal thickness vibration has a coupling k² of under 0.1%, however the plate is cut. A shear thickness vibration's k² is up to 0.1%, with the normal along a. Its motion is along (x, y, z) = (0.00, 1.00, 0.00), with an e of 0.05 C/m² in size and a stiffness at zero field of 40.3 GPa. The static permittivity along that normal is 9.8.", "In a film that its substrate holds in the plane, the transverse coefficient e₃₁,f, which is the charge on its faces for a stretch in the plane, is up to 0.07 C/m² in size, with the film's normal along the lattice's [1 −1 0]. With that normal, e₃₁,f is −0.07 C/m² for a stretch along (x, y, z) = (0.50, 0.87, 0.00), against −0.03 for one across that. Of the −0.07, −0.10 comes from the electrons with the atoms held, and +0.03 from the atoms' shifts. The harvesting figure e₃₁,f²/ε is up to 0.06 GPa, with the normal along the lattice's [1 −1 0], where the film's relative permittivity is 9.8.", "In size, the largest longitudinal d is 0.6 pC/N, along the lattice's [1 −1 0]. The largest voltage coefficient g of a plate with electrodes on its faces, which is d over the free crystal's permittivity, both along its normal, is 7.4 mV m/N, along the lattice's [1 −1 0]. The largest shear coefficient of any cut is 1.3 pC/N in size, with the field along a, and the shear in a plane that contains the field. The crystal isn't polar, so an equal pressure on all sides gives no polarisation.", "No total e here reaches 0.1 C/m², and two programs' values can differ by 0.02 C/m², so e and the figures that follow from it are rough."]}, "run_times": {"this_property": ["r²SCAN DFPT Γ-point phonons, permittivity and Born charges with their ground state (28 atoms, 48 k-points, further k-points of its own for the field's response): 2.9 min on 16 vCPUs (Intel Xeon).", "r²SCAN single point with Berry-phase polarisation, 3 runs (28 atoms, 48 k-points): 14 to 15 s each on 4 vCPUs (AMD EPYC), summing to 43 s.", "r²SCAN single point with Berry-phase polarisation, 2 runs (28 atoms, 48 k-points): 20 to 25 s each on 16 vCPUs (Intel Xeon).", "Together these used 61 vCPU-minutes."]}}